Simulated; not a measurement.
{"formula": "Zr2Nb3Ru", "space_group": "P6_3/mmc", "property": "electric field gradients and quadrupole couplings", "method": {"name": "r²SCAN", "program": "dft", "known_error": "In our tests on 74 crystals, 83 quadrupole couplings of various elements lay typically 10% from the measured ones, and within 25% four times in five, though small ones can be far off."}, "caution": "Some of these results are doubtful; see the notes after them.", "values": {"sites": null}, "structure": {"cell": {"a": 5.595, "c": 8.535}, "sites": [["Zr", "4f", "1/3", "2/3", 0.0598], ["Nb", "6h", 0.8325, 0.665, 0.25], ["Ru", "2a", 0, 0, 0]], "relaxed_in": "r²SCAN", "starting_structure": "a guess, made by putting other elements into another crystal's structure, and relaxing or resizing it with learned potentials"}, "ground_state": {"method": "r²SCAN", "program": "dft", "energy_above_hull_meV_per_atom": 26, "magnetic_order": "none"}, "notes_on_the_results": {"notes": ["The gradients are for atoms at rest. Vzz is the tensor's principal value of largest size, in 10²¹ V/m², and η its asymmetry. C_Q is the size of eQVzz/h, for ⁹³Nb, which has spin 9/2 and Q = −320 mb (Stone, IAEA, INDC(NDS)-0833, 2021). None is given as a value, since a gradient at Nb didn't settle.", "The gradient at Nb didn't settle, since its Vzz of about −0.29 changes by 0.46 on a coarser mesh of k-points.", "Vzz at other sites: Zr −1.52, Ru +7.48.", "At another element's site that isn't called unsure, a coarser mesh of k-points may change the gradient by up to a quarter, or by 0.04 × 10²¹ V/m² where it is small."]}, "run_times": {"this_property": ["r²SCAN single point with electric field gradients (12 atoms, 1,152 k-points): 9 s on 16 vCPUs (AMD EPYC).", "r²SCAN single point with electric field gradients (12 atoms, 486 k-points): 21 s on 4 vCPUs (AMD EPYC).", "Together these used 3.8 vCPU-minutes."]}}